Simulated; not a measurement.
{"material": "ZrO2 with Ce on 6.25% of the cation sites, as a (001) film at +1% biaxial strain", "series": ["Fluorite oxides with 2 Ce on cation sites, in a cell of 32 formula units, as a (001) film at +1% strain: the host changes", "ZrO2 with 2 X on cation sites, in a cell of 32 formula units, as a (001) film at +1% strain: the element X changes", "ZrO2 with 2 Ce on cation sites, in a cell of 32 formula units, as a (001) film: the strain changes"], "method": "Plane-wave PAW DFT in our DFT code, with static nuclei, in a neutral periodic cell of 32 formula units, Zr30Ce2O64. Structures were searched with the learned potential PET-MAD, which also proposed the steps, and relaxed on r²SCAN+rVV10's forces at the k-point (¼, ¼, ¼). Values in r²SCAN, PBEsol and LDA are each relaxed again in that functional, on its own lattice, and HSE06's are single points on the r²SCAN+rVV10 structures. Energies, gaps and charges are taken on four k-points that include Γ, after a search for lower electronic states, which also tries spin in the main method, and in the others if the gap is narrow. A gap is between the last filled and the first empty level there, a defect's included. The smooth cutoff is centred at 570 eV, or 510 eV in HSE06. The film is a bulk cell with no surfaces, whose plane is held at this strain from the same composition's stress-free polar phase (positive is tensile). It can stretch and shear out of that plane. The polar phase's long axis is a, its polar and spacer layers alternate along b, and its polar axis is c. Space groups are those of the pure oxides. Each phase was tested for a plateau by relaxing its atoms further, towards 0.001 eV/Å, and then its cell if they moved, and any fall of over 0.5 meV per formula unit was kept. The cations are in one fixed quasi-random arrangement. Coordinations are Hoppe's effective ones, with their weighted bond lengths. The search for the tetragonal phase leans against forms in which Hf and Zr lose their eighth bond, and of two searches for a sevenfold phase, one that keeps it whole is preferred to one that half collapses. Each rival phase is clamped to the same plane, in the lowest of the orientations that fit it best. The polar phase has the film's named orientation, and is listed again in its own lowest one, which is the fair match for its rivals. Lattices are in the first one's axes. The orientations that are tried follow the pure phase's shape and symmetry, so with dopants or vacancies an untried one can lie lower. The other methods keep the main one's orientations, which needn't be their lowest, as the functionals differ in how far they favour a denser one. A phase that wasn't found may last in an orientation that fits less well. Two cells' levels are lined up by the mean electrostatic potential at their O atoms. There is no vibrational, surface or interface energy.", "known_errors": ["The checks against measurements give mean differences, for r²SCAN+rVV10 unless another method is named. Our marks were set beforehand. A value's is in brackets, and changes between compositions or stresses have to be within 50% of their size, with 80% going the right way.", "The polar phase's lattice constants, against measured ones of HfO2 with Ce, Y or Zr and of ZrO2: 0.6% off on 16 values (mark 1%). This met our marks.", "The HSE06 gap, against a film of Hf0.5Zr0.5O2: 6% too high on 1 value (mark 10%). This met our marks.", "The tetragonal phase's energy over the monoclinic's at 0 K, against the heats of that change in hot HfO2 and ZrO2: 28% too high on 2 values (mark 30%); the change is 98% off. This missed our marks.", "Whether the dopants with which one lab found a high remanent polarisation (Y, La, Sr, Ba, Nd, Sm and Er) favour polar over monoclinic HfO2, at 6.25%, more than those with a low one (Al, Ga, In, Mg, Co and Ni): 42 of 42 pairs go the right way. This met our marks. The order within either group wasn't tested.", "Which way HfO2's phases move with more Y, Sr, Ba, Mg or Ce, against experiment: 5 of 6 go the right way. This met our marks. The wrong one is Mg's.", "Other dopants weren't checked, nor the effects of vacancies or strain.", "VASP's r²SCAN+rVV10 differs by 6% on 23 energies (of 36 meV per formula unit on average).", "In undoped crystals, on 33 energies (of 47 meV per formula unit on average), the differences from the RPA are 6% for r²SCAN+rVV10, 33% for r²SCAN, 13% for PBEsol, 35% for LDA and 50% for HSE06.", "A doped cell's stress-free phases are searched twice, the second time harder. So a lower form may remain.", "Another quasi-random arrangement of the dopants changed 84 energies between phases by 24% on average, and 28 meV per formula unit at most."], "doubts": ["Some of these results are doubtful; see the notes after them."], "lowest_of_these": {"PBEsol": "monoclinic", "LDA": "monoclinic", "HSE06": "monoclinic"}, "phases": {"polar orthorhombic (Pca2₁)": {"search": "PET-MAD relaxed 17 starts, of which 17 kept this phase, and r²SCAN+rVV10 refined 1.", "PBEsol": {"a_b_c_A": [5.326, 5.128, 5.065], "angles_deg": [89.7, 90.0, 90.0]}, "LDA": {"a_b_c_A": [5.281, 5.094, 5.023], "angles_deg": [89.7, 90.0, 90.0]}, "gap_eV": {"PBEsol": 2.04, "LDA": 2.11, "HSE06": 3.91}}, "monoclinic (P2₁/c)": {"search": "PET-MAD relaxed 24 starts, of which 24 kept this phase, and r²SCAN+rVV10 refined 4.", "PBEsol": {"a_b_c_A": [5.326, 5.128, 5.267], "angles_deg": [99.2, 90.0, 90.0]}, "LDA": {"a_b_c_A": [5.281, 5.094, 5.217], "angles_deg": [99.1, 90.0, 90.0]}, "gap_eV": {"PBEsol": 2.22, "LDA": 2.29, "HSE06": 4.1}, "last_filled_and_first_empty_levels'_shifts_from_the_polar_phase_eV": {"HSE06": [-0.08, 0.11]}}, "antipolar orthorhombic (Pbca)": {"search": "PET-MAD relaxed 18 starts, of which 18 kept this phase, and r²SCAN+rVV10 refined 2.", "PBEsol": {"a_b_c_A": [5.326, 5.128, 5.011]}, "LDA": {"a_b_c_A": [5.281, 5.094, 4.976]}, "gap_eV": {"PBEsol": 2.21, "LDA": 2.28, "HSE06": 4.08}, "last_filled_and_first_empty_levels'_shifts_from_the_polar_phase_eV": {"HSE06": [-0.12, 0.05]}}, "tetragonal (P4₂/nmc)": {"search": "PET-MAD relaxed 17 starts, of which 17 kept this phase, and r²SCAN+rVV10 refined 1.", "PBEsol": {"a_b_c_A": [5.326, 5.128, 5.062], "angles_deg": [90.0, 89.7, 90.0]}, "LDA": {"a_b_c_A": [5.281, 5.094, 5.018], "angles_deg": [90.0, 89.9, 90.0]}, "gap_eV": {"PBEsol": 2.38, "LDA": 2.43, "HSE06": 4.16}, "last_filled_and_first_empty_levels'_shifts_from_the_polar_phase_eV": {"HSE06": [-0.19, 0.07]}}, "best-oriented polar": {"search": "PET-MAD relaxed 18 starts, of which 18 kept this phase, and r²SCAN+rVV10 refined 2.", "PBEsol": {"a_b_c_A": [5.326, 5.128, 5.047], "angles_deg": [89.7, 90.0, 90.0]}, "LDA": {"a_b_c_A": [5.281, 5.094, 5.01], "angles_deg": [89.7, 90.0, 90.0]}, "gap_eV": {"PBEsol": 2.07, "LDA": 2.12, "HSE06": 3.95}, "last_filled_and_first_empty_levels'_shifts_from_the_polar_phase_eV": {"HSE06": [-0.01, 0.03]}}, "non-polar orthorhombic (Pbcn)": {"not_found": "It wasn't found without stress, so it wasn't tried as a film."}}, "notes_on_the_results": {"doubts": ["In r²SCAN, the tetragonal phase relaxed to a structure nearer to the monoclinic phase. It ended 0.10 Å rms from the pure monoclinic phase, with 0 atoms over 0.7 Å from its sites, and 16% of the way to the tetragonal phase."]}, "run_times": ["one phase's search with PET-MAD, and its r²SCAN+rVV10 relaxations in our DFT code, 10 runs (96 atoms): 181 to 484 s each on 4 vCPUs (AMD EPYC).", "tighter r²SCAN+rVV10 relaxations of the phases in our DFT code, 6 runs (96 atoms): 50 to 165 s each on 8 vCPUs (AMD EPYC, Intel Xeon).", "one phase's r²SCAN+rVV10 relaxations in our DFT code as a clamped film, with starts and steps from PET-MAD, 5 runs (96 atoms): 158 to 436 s each on 8 vCPUs (AMD EPYC, Intel Xeon).", "r²SCAN+rVV10 single points in our DFT code, with a search for lower electronic states and Bader charges (96 atoms): 1,819 s on 8 vCPUs (AMD EPYC).", "the phases, bands and saddle relaxed again in r²SCAN, in our DFT code, with steps from PET-MAD (96 atoms): 1,495 s on 8 vCPUs (AMD EPYC).", "tighter r²SCAN relaxations of the phases in our DFT code (96 atoms): 239 s on 8 vCPUs (AMD EPYC).", "r²SCAN single points in our DFT code, with a search for lower electronic states (96 atoms): 895 s on 8 vCPUs (AMD EPYC 9755).", "the phases, bands and saddle relaxed again in PBEsol, in our DFT code, with steps from PET-MAD (96 atoms): 1,542 s on 8 vCPUs (Intel Xeon).", "tighter PBEsol relaxations of the phases in our DFT code (96 atoms): 177 s on 8 vCPUs (AMD EPYC).", "PBEsol single points in our DFT code, with a search for lower electronic states (96 atoms): 482 s on 8 vCPUs (AMD EPYC).", "the phases, bands and saddle relaxed again in LDA, in our DFT code, with steps from PET-MAD (96 atoms): 1,268 s on 8 vCPUs (AMD EPYC).", "tighter LDA relaxations of the phases in our DFT code (96 atoms): 161 s on 8 vCPUs (AMD EPYC).", "LDA single points in our DFT code, with a search for lower electronic states (96 atoms): 362 s on 8 vCPUs (AMD EPYC).", "HSE06 single points in our DFT code, with a search for lower electronic states (96 atoms): 90 s on one H100."]}